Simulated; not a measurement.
{"property": "core-level binding energies and their shifts (XPS)", "surface": "bare amorphous InGaZnO₄", "species": "XeF2 (xenon difluoride), after a reaction on the surface. It is split into Xe (bonded to the surface's Zn) and 2 × F (bonded to the surface's Ga). Within the adsorbate 2 Xe–F bonds opened. Within the slab 1 Ga–O bond opened and 1 O–O bond formed.", "structure_from": "r²SCAN+rVV10 in our DFT code relaxed it, after a search with a learned potential. That search was for the whole adsorbate and met this product on the way, so other products may lie lower, and the barrier to it wasn't calculated. In that functional it lies at -2.98 eV from the clean slab and the free adsorbate.", "series": ["Core levels of the products of the adsorption of fluorinating gases on bare amorphous InGaZnO₄, changing the gas"], "slab": "The slab was cut from a glass that the learned potential PET-MAD-S 1.6 quenched from the melt, and that r²SCAN+rVV10 relaxed to zero stress. Its lower part is held, and carries three split water molecules. That potential placed the water, and annealed the slab, and r²SCAN+rVV10 then chose among several forms. Here its cell has 51 O, 12 Zn, 12 In, 12 Ga, 6 H, Xe and 2 F in all, on 1.16 nm², which makes 0.86 of the added species per nm². This is one patch of 1.2 nm² of one glass, whose sites differ from each other and from other patches'.", "definition": "A binding energy is the energy that takes one electron out of that atom's core shell, with the other electrons relaxed and the nuclei held, as in the main line of an X-ray photoelectron spectrum (XPS). It counts from the clean face's vacuum level, with the substrate's own lines held where they are on the clean face, as spectra are aligned in practice. A measured spectrum counts from the sample's Fermi level, and so lies several eV lower, so it's the distances between the lines here, the substrate's included, that compare with one. A shift is this line less the other, so that a positive one is a higher binding energy. Its initial-state part is the change in the depth of the shell's Kohn–Sham level without a hole, and its final-state part is the rest, which is negative where the hole is better screened. Satellites, multiplets and vibrations are left out.", "method": "Plane-wave PAW DFT in VASP 6.6.1, in r²SCAN, HSE06 and PBEsol, all on that one structure, with a cutoff of 450 eV, real-space projectors, Gaussian smearing of 0.05 eV, the Γ point, and the Coulomb kernel cut off across the vacuum. The PAW files are O, Zn, In_d, Ga_d, H, Xe_GW and F. Each energy is the difference of two self-consistent total energies, with and without the hole (ΔSCF). The hole is spherical and has no spin, and the rest of the core is frozen. The runs have no spin. The electron leaves the slab. Our own classical correction turns the thin slab, with a hole in every cell, into a thick solid with one hole. It treats the hole as a charge in a layered dielectric (after Komsa and Pasquarello, Phys. Rev. Lett. 110, 095505, 2013), whose permittivity is the slab's own answer to a field in r²SCAN. With a hole the bands' fillings are held, with few or no empty bands, so VASP's warnings of too few bands and of their order are expected. The energy is minimised until a step gains under 3 meV, or for at most 16 steps (twice, if those still gain over 30), in PBEsol from the ground state's orbitals, and then in each other functional from the last one's. That aims at the state which grows out of the ground state, though where the hole pulls an empty level down, electrons can drift into it. Charges are Bader's, from critic2, and count the hole's own. They're only a rough guide to a shift, since a hole makes its atom's basin swell, and the border between two atoms of one element moves easily. So a species' gain of Bader electrons overstates what the hole draws from the slab, most of all where its atom is bonded to the surface. A bond here is a distance within about 0.4 Å of the sum of two covalent radii.", "scale": "The calculation gives only differences, so each functional is made to match one measured line of each element, which no shift depends on: Xe 3d5/2 at 676.7 eV in Xe gas (as given by Schippers et al., 2014); F 1s at 694.31 eV in HF gas (as given by Beach, 1985); Zn 2p3/2 at 1021.8 eV from the Fermi level in zinc (as given by the X-Ray Data Booklet), with HSE06 made to match r²SCAN on ZnMe2 gas instead; Ga 2p3/2 at 1116.4 eV from the Fermi level in gallium (as given by the X-Ray Data Booklet), with HSE06 made to match r²SCAN on GaMe3 gas instead; O 1s at 539.9 eV in H2O gas (as given by Ozaki et al., 2016); In 3d5/2 at 443.9 eV from the Fermi level in indium (as given by the X-Ray Data Booklet), with HSE06 made to match r²SCAN on InMe3 gas instead. ", "known_errors": "Our lab check was on OH, water and small molecules on oxides, half of them on TiO₂. r²SCAN missed 14 measured shifts between two lines of one element in one sample by 0.30 eV on average, or 11% of their mean size (HSE06 by 0.31 eV and PBEsol by 0.29 eV), and by 1.1 at most, and had the right sign in 14 of the 14 of 0.2 eV or more. It missed 4 distances between lines of unlike elements by 0.34 eV on average, or 0.16% (HSE06 by 0.26 eV and PBEsol by 0.53 eV), and by 0.5 at most. That met our own marks. It had no case like this one, with such a species on this sort of substrate, so these values' errors may be larger. The scale of Zn, Ga and In is set in a metallic crystal, and carries over to other materials less well. On such scales r²SCAN's binding energies of gases were off from measurements by -0.1 to +0.1 eV for Sn, -1.2 to -0.3 eV for Ti, -1.1 to -0.3 eV for Cr, +0.3 to +0.4 eV for Fe and +0.2 to +0.9 eV for Co (at most 0.3%), and no other element was tested. A distance between such a line and another element's has that error too, and shifts between like compounds should be surer. On the molecules by which we chose the PAW files, r²SCAN's shifts differed on average from those of all-electron PySCF, whose whole core relaxes, by 0.04 eV for Xe (1%; 2 molecules; 0.05 eV in the final-state part alone), 0.03 eV for F (3%; 8 molecules; 0.01 eV in the final-state part alone), 0.14 eV for Zn (6%; 3 molecules; 0.29 eV in the final-state part alone), 0.04 eV for Ga (2%; 4 molecules; 0.29 eV in the final-state part alone), 0.03 eV for O (2%; 8 molecules; 0.05 eV in the final-state part alone) and 0.04 eV for In (2%; 3 molecules; 0.08 eV in the final-state part alone). In tests on a few insulators and semiconductors, a line moved by 0.03 eV on average and 0.16 at most with the holes twice as far apart, at the same coverage (21 holes, in PBEsol); by 0.03 eV on average and 0.10 at most with a thicker slab (9 holes, in PBEsol); by 0.01 eV on average and 0.08 at most with a finer k-mesh (15 holes, in PBEsol); by 0.03 eV on average and 0.13 at most with a cutoff of 600 eV and exact projectors (9 holes, in r²SCAN). Between our thin slabs of one compound, the distance of the substrate's own lines from each other varies by up to about 0.4 eV (0.7 in SrTiO₃). No shift of a surface species from a free molecule was checked against measurements, and such a one also has the error of the face's vacuum level. The lines are for this coverage, and include the field of the species in the other cells. In three PBEsol tests outside metals, a quarter of the coverage moved a line by 0.14 to 0.37 eV, or 14 to 27% of the species' change to the vacuum level. A line also depends on its structure: bonds 0.02 Å shorter moved one molecule's Hf 4f by 0.22 eV.", "substrate": {"about": "Its own lines are of a hole on one atom near the clean slab's middle, which is only 5 Å under its outermost atoms, moved by their initial-state shifts to the mean of that element's atoms there.", "binding_energy_eV": {"In 3d5/2": {"r²SCAN": 450.38, "HSE06": 450.5, "PBEsol": 450.19}, "Ga 2p3/2": {"r²SCAN": 1123.01, "HSE06": 1123.15, "PBEsol": 1122.76}, "Zn 2p3/2": {"r²SCAN": 1027.16, "HSE06": 1027.3, "PBEsol": 1027.0}, "O 1s": {"r²SCAN": 536.04, "HSE06": 536.05, "PBEsol": 536.09}}, "standard_deviation_of_those_atoms'_levels_in_r²SCAN_eV": {"In": 0.25, "Ga": 0.2, "Zn": 0.23, "O": 0.27}, "electronic_permittivity_in_the_slab's_middle_in_r²SCAN": 4.1, "change_of_the_vacuum_level_from_the_clean_face's_in_r²SCAN_eV": -0.02}, "lines": [{"line": "Xe 3d5/2", "atom": "Xe1", "which_is": "Xe, bonded to Zn of the surface", "atoms_like_it_with_itself": 1, "bond_lengths_ang": {"surface Zn": [3.02]}, "height_over_the_clean_face's_outermost_heavy_atom_ang": 0.9, "binding_energy_eV": {"r²SCAN": 676.67, "HSE06": 676.73, "PBEsol": 676.51}, "shifts": [{"from": "free XeF2's Xe bonded to 2 F", "eV": {"r²SCAN": -2.95, "HSE06": -3.11, "PBEsol": -2.97}, "initial-state_part_in_r²SCAN_eV": -1.69, "final-state_part_in_r²SCAN_eV": -1.26}], "in_r²SCAN": {"bader_charge_without_and_with_the_hole_e": [0.07, 0.95], "species'_gain_of_bader_electrons_with_the_hole": 0.11, "correction_for_the_hole's_images_already_included_eV": 2.96}}, {"line": "F 1s", "atom": "F2", "which_is": "F, bonded to Ga of the surface", "atoms_like_it_with_itself": 1, "bond_lengths_ang": {"surface Ga": [1.74]}, "height_over_the_clean_face's_outermost_heavy_atom_ang": 0.3, "binding_energy_eV": {"r²SCAN": 690.21, "HSE06": 690.22, "PBEsol": 690.18}, "shifts": [{"from": "free XeF2's F bonded to Xe", "eV": {"r²SCAN": -1.13, "HSE06": -1.0, "PBEsol": -1.28}, "initial-state_part_in_r²SCAN_eV": -0.7, "final-state_part_in_r²SCAN_eV": -0.43}], "in_r²SCAN": {"bader_charge_without_and_with_the_hole_e": [-0.71, 0.04], "species'_gain_of_bader_electrons_with_the_hole": 0.22, "correction_for_the_hole's_images_already_included_eV": 2.83}}, {"line": "F 1s", "atom": "F3", "which_is": "F, bonded to Ga of the surface", "atoms_like_it_with_itself": 1, "bond_lengths_ang": {"surface Ga": [1.76]}, "height_over_the_clean_face's_outermost_heavy_atom_ang": -0.8, "binding_energy_eV": {"r²SCAN": 690.33, "HSE06": 690.33, "PBEsol": 690.26}, "shifts": [{"from": "free XeF2's F bonded to Xe", "eV": {"r²SCAN": -1.02, "HSE06": -0.89, "PBEsol": -1.21}, "initial-state_part_in_r²SCAN_eV": -0.27, "final-state_part_in_r²SCAN_eV": -0.75}], "in_r²SCAN": {"bader_charge_without_and_with_the_hole_e": [-0.73, 0.02], "species'_gain_of_bader_electrons_with_the_hole": 0.22, "correction_for_the_hole's_images_already_included_eV": 2.64}}, {"line": "Zn 2p3/2", "atom": "Zn4", "which_is": "surface Zn bonded to 3 O, and to Xe of the species", "atoms_like_it_with_itself": 1, "bond_lengths_ang": {"O": [1.91, 1.91, 1.95], "species Xe": [3.02]}, "height_over_the_clean_face's_outermost_heavy_atom_ang": -1.9, "binding_energy_eV": {"r²SCAN": 1027.74, "HSE06": 1027.9, "PBEsol": 1027.55}, "shifts": [{"from": "the substrate's own line", "eV": {"r²SCAN": 0.58, "HSE06": 0.61, "PBEsol": 0.55}, "initial-state_part_in_r²SCAN_eV": 0.48, "final-state_part_in_r²SCAN_eV": 0.1}], "in_r²SCAN": {"bader_charge_without_and_with_the_hole_e": [1.29, 1.85], "correction_for_the_hole's_images_already_included_eV": 2.57}}, {"line": "Ga 2p3/2", "atom": "Ga5", "which_is": "surface Ga bonded to 4 O, and to F of the species", "atoms_like_it_with_itself": 1, "bond_lengths_ang": {"O": [1.87, 1.88, 1.89, 2.14], "species F": [1.74]}, "height_over_the_clean_face's_outermost_heavy_atom_ang": -0.9, "binding_energy_eV": {"r²SCAN": 1123.77, "HSE06": 1123.96, "PBEsol": 1123.5}, "shifts": [{"from": "the substrate's own line", "eV": {"r²SCAN": 0.76, "HSE06": 0.8, "PBEsol": 0.74}, "initial-state_part_in_r²SCAN_eV": -0.01, "final-state_part_in_r²SCAN_eV": 0.77}], "in_r²SCAN": {"bader_charge_without_and_with_the_hole_e": [2.0, 2.42], "correction_for_the_hole's_images_already_included_eV": 2.65}}, {"line": "O 1s", "atom": "O6", "which_is": "surface O bonded to O and 2 Ga", "atoms_like_it_with_itself": 2, "bond_lengths_ang": {"O": [1.52], "Ga": [1.88, 2.12]}, "height_over_the_clean_face's_outermost_heavy_atom_ang": -2.4, "doubt": "Its energy was slow to settle, probably as electrons drifted into a level that the hole pulls down. So every functional's value may include some or all of that transfer, and a measured line may be split, or lie higher. ", "binding_energy_eV": {"r²SCAN": 538.26, "HSE06": 538.5, "PBEsol": 538.28}, "shifts": [{"from": "the substrate's own line", "eV": {"r²SCAN": 2.23, "HSE06": 2.45, "PBEsol": 2.19}, "initial-state_part_in_r²SCAN_eV": 1.93, "final-state_part_in_r²SCAN_eV": 0.3}], "in_r²SCAN": {"bader_charge_without_and_with_the_hole_e": [-0.71, -0.44], "range_of_the_like_atoms'_initial-state_shifts_from_this_one_eV": [0.0, 0.06], "correction_for_the_hole's_images_already_included_eV": 2.51}}, {"line": "Ga 2p3/2", "atom": "Ga7", "which_is": "surface Ga bonded to 3 O, and to F of the species", "atoms_like_it_with_itself": 1, "bond_lengths_ang": {"O": [1.8, 1.83, 1.9], "species F": [1.76]}, "height_over_the_clean_face's_outermost_heavy_atom_ang": -1.8, "binding_energy_eV": {"r²SCAN": 1123.51, "HSE06": 1123.68, "PBEsol": 1123.23}, "shifts": [{"from": "the substrate's own line", "eV": {"r²SCAN": 0.5, "HSE06": 0.53, "PBEsol": 0.48}, "initial-state_part_in_r²SCAN_eV": -0.03, "final-state_part_in_r²SCAN_eV": 0.53}], "in_r²SCAN": {"bader_charge_without_and_with_the_hole_e": [1.94, 2.33], "correction_for_the_hole's_images_already_included_eV": 2.54}}], "agreement_of_the_functionals": {"shifts_whose_sign_they_agree_on": 7, "shifts_whose_sign_they_disagree_on": 0, "their_mean_span": "0.17 eV, or 13% of the shifts' mean size"}, "clean_face's_top_atoms'_binding_energies_in_r²SCAN_eV": ["Ga bonded to 4 O, 2.5 Å deep: 1122.68", "Ga bonded to 4 O, 1.2 Å deep: 1123.17", "Zn bonded to 3 O, 3.0 Å deep: 1027.48", "Zn bonded to 3 O, 1.9 Å deep: 1028.13", "O bonded to Ga and In, 0.0 Å deep: 535.19", "O bonded to 2 Ga and Zn, 3.1 Å deep: 536.43", "O bonded to Zn and 2 Ga, 0.9 Å deep: 537.14", "O bonded to Ga, Zn and In, 2.0 Å deep: 536.06", "O bonded to Ga, Zn and In, 2.1 Å deep: 536.50", "O bonded to 3 Ga, 2.8 Å deep: 535.98", "O bonded to 3 Ga, 1.5 Å deep: 537.15", "O bonded to 2 Ga, 0.4 Å deep: 535.70"], "structure": {"about": "In Å, with z along the outward normal. The atoms with lines are numbered, and the rest of the species and the slab's nearest atoms follow.", "cell_ang": [[10.829, 0.0, 0.0], [0.318, 10.751, 0.0], [0.0, 0.0, 23.0]], "atoms": ["Xe1 0.00 0.00 0.00", "F2 -2.98 -4.24 -0.65", "F3 -5.34 -0.98 -1.74", "Zn4 -1.12 0.14 -2.80", "Ga5 -1.76 -4.08 -1.88", "O6 -2.07 -2.98 -3.38", "Ga7 -3.89 -1.19 -2.72", "O -2.26 -2.03 -2.21", "O -2.98 0.29 -3.20", "O -4.58 -2.17 -4.11", "O -1.32 -5.79 -2.50", "O 0.09 -3.85 -1.63", "O -0.65 1.98 -2.97", "O 0.28 -1.06 -3.45", "Ga -3.26 -3.00 -5.13", "O -1.60 -2.24 -5.92", "Zn 4.32 -2.16 -3.87", "Ga 0.52 -5.62 -2.08", "O -3.14 -4.84 -5.11", "O 2.86 -1.95 -2.68", "Ga -0.11 -1.28 -5.24", "O -0.02 0.49 -5.77", "In 0.66 2.20 -4.64", "Zn 1.14 -2.57 -2.44", "In -3.64 1.52 -4.72", "Ga -2.02 -7.28 -3.26", "Zn 2.37 -0.22 -3.25"]}, "run_times": ["the ground state of a slab in VASP, in PBEsol and then r²SCAN and then HSE06, with its answer to a field (96 atoms): 1,250 s on 16 vCPUs (AMD EPYC).", "a core hole of a slab in VASP, in PBEsol and then r²SCAN and then HSE06, 7 runs (96 atoms): 818 to 1,295 s each on 16 vCPUs (AMD EPYC, Intel Xeon)."]}